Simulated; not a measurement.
{"formula": "BaCa2MgSi2O8", "space_group": "P-3", "property": "core-level shift in X-ray photoemission", "of": {"line": "O 1s", "reference": "IrO₂, in space group 136"}, "method": {"name": "r²SCAN without spin–orbit coupling, with a core electron taken out of one atom in a supercell of 42 atoms, and the valence electrons relaxed (ΔSCF). Our own script subtracts the reference crystal's result", "program": "VASP 6.6.1, with our DFT code and pydefect 0.10.1 for a charged supercell's images", "known_error": "In our tests on 16 lines of oxides with a gap, 11 shifts were 0.4 to 1.5 eV above the measured ones, by 1.1 on average, and the others, which were Ti's and those of the narrow-gap Bi₂O₂Se, were up to 0.8 below them."}, "notes": ["The hole leaves the supercell charged. The screening part includes a correction of +0.82 eV for its periodic images, with the electrons' permittivity of 3.1 to 3.2 that our DFT code gives in r²SCAN.", "Counted from the valence band's top, as the known error's measurements of such crystals are too, a shift tells as much of that top as of the atom's charge. Counted from the Fermi level, as most spectra are, the line would lie higher by up to that top's real distance from the conduction band. The top is r²SCAN's, whose error differs between kinds of state, so a small shift between two crystals with unlike tops may be the functional's.", "The sites of O are numbered as the structure lists them, and a value without a site is the mean over its atoms.", "A positive shift is a higher binding energy than the reference's. The initial-state part is from the level's depth in the ground state, and the screening part is positive where the hole is screened less well than in the reference. Satellites, vibrations and surfaces are left out.", "The level's depth is from the crystal's own cell, and the screening part from two runs of the supercell with the same settings, with the hole and without. There the hole's atom is a species of its own, and the others may have softer PAW files.", "The reference was calculated at its measured structure.", "The remaining notes are on the crystal's structure and ground state.", "The gap in r²SCAN is typically 20 to 30% too narrow, by our tests."], "caution": "The crystal's structure or ground state is in some doubt; see the notes after the results.", "values": {"binding_energy_from_the_valence_band_top_eV": 528.46, "binding_energy_shift_eV": -1.54, "initial_state_part_eV": -4.01, "screening_part_eV": 2.47, "binding_energy_from_the_valence_band_top_by_site_eV": {"O1": 528.02, "O2": 528.61}, "binding_energy_shift_by_site_eV": {"O1": -1.98, "O2": -1.39}, "initial_state_part_by_site_eV": {"O1": -4.35, "O2": -3.89}, "screening_part_by_site_eV": {"O1": 2.37, "O2": 2.5}, "counted_from": "the valence band's top", "reference_counted_from": "the Fermi level"}, "structure": {"cell": {"a": 5.425, "c": 6.8}, "sites": [["Ba", "1a", 0, 0, 0], ["Ca", "2d", "1/3", "2/3", 0.3407], ["Mg", "1b", 0, 0, 0.5], ["Si", "2d", "1/3", "2/3", 0.7727], ["O", "2d", "1/3", "2/3", 0.0085], ["O", "6g", 0.1163, 0.3544, 0.6752]], "relaxed_in": "r²SCAN", "starting_structure": "a measured one from the Crystallography Open Database"}, "ground_state": {"method": "r²SCAN", "program": "our DFT code", "energy_above_hull_meV_per_atom": 0, "magnetic_order": "none"}, "notes_on_the_results": {"notes": ["The remaining notes are on the crystal's structure and ground state.", "Learned potentials relaxed some other structures of this formula and put them higher, and DFT didn't calculate them, so one may still be lower."]}, "run_times": {"this_property": ["Our DFT code, r²SCAN DFPT permittivity and Born charges with their ground state (14 atoms, 72 k-points, further k-points of its own for the field's response): 9 s on 16 vCPUs (AMD EPYC).", "pydefect, image-charge correction: 2 s on 4 vCPUs (AMD EPYC).", "Its runs, timed or not, include those on its reference."]}}